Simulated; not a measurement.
{"formula": "Sc4IrGa3", "space_group": "P4/mmm", "property": "electric field gradients and quadrupole couplings", "method": {"name": "r²SCAN", "program": "dft", "known_error": "These runs use's own PAW data, which differ from the ground state's."}, "notes": ["The gradients are for atoms at rest. Vzz is the tensor's principal value of largest size. A coupling is the size of eQVzz/h, for the isotope's tabulated quadrupole moment Q (Stone, IAEA, INDC(NDS)-0833, 2021). A site's number counts its element's sites in the structure's order.", "Spin–orbit coupling is left out, which can move the gradients at and beside Ir. In our tests it moved some heavy elements' by next to nothing, and Bi's in Bi₂Se₃ by over half."], "caution": "Some of these results are doubtful; see the notes after them.", "values": {"sites": {"Sc1": {"Vzz_1e21_V_per_m2": 0.58, "asymmetry": 0.0, "isotope": "45Sc", "quadrupole_coupling_size_MHz": 3.1, "highest_NQR_line_MHz": 0.664}, "Sc2": {"Vzz_1e21_V_per_m2": 0.09, "asymmetry": 0.0, "isotope": "45Sc", "quadrupole_coupling_size_MHz": 0.486, "highest_NQR_line_MHz": 0.104}, "Ir": {"Vzz_1e21_V_per_m2": -6.41, "asymmetry": 0.0, "Vzz_axis": "along c", "isotope": "191Ir", "quadrupole_coupling_size_MHz": 126, "highest_NQR_line_MHz": 63.2}, "Ga1": {"Vzz_1e21_V_per_m2": -1.26, "asymmetry": 0.0, "isotope": "69Ga", "quadrupole_coupling_size_MHz": 5.21, "highest_NQR_line_MHz": 2.6}, "Ga2": {"Vzz_1e21_V_per_m2": 0.5, "asymmetry": 0.0, "isotope": "69Ga", "quadrupole_coupling_size_MHz": 2.06, "highest_NQR_line_MHz": 1.03}}}, "structure": {"cell": {"a": 3.31, "c": 13.227}, "sites": [["Sc", "2g", 0, 0, 0.1163], ["Sc", "2g", 0, 0, 0.3708], ["Ir", "1c", 0.5, 0.5, 0], ["Ga", "1d", 0.5, 0.5, 0.5], ["Ga", "2h", 0.5, 0.5, 0.243]], "relaxed_in": "r²SCAN", "starting_structure": "a calculated one from the Alexandria database"}, "ground_state": {"method": "r²SCAN", "program": "dft", "energy_above_hull_meV_per_atom": 29, "magnetic_order": "none"}, "notes_on_the_results": {"notes": ["By Löwdin's projections in the DFT code, Ir's d orbitals hold 8.09 electrons, and dxy + dx²−y² − (dxz + dyz)/2 − dz² is +0.02, with z along the axis of Vzz. These counts move charge from anions to cations, so they compare only between sites with like neighbours, and to about 0.03 electron. A positive imbalance makes Vzz more positive, but uneven p orbitals, which aren't counted, often outweigh it.", "The gradient at Ir is less sure than the known error says.", "At Sc1, Sc2, Ga1 and Ga2, a coarser mesh of k-points may change the gradient by up to a quarter, or by 0.04 × 10²¹ V/m² where it is small."]}, "run_times": {"this_property": ["r²SCAN single point with electric field gradients (8 atoms, 2,704 k-points): 26 s on 4 vCPUs (AMD EPYC).", "r²SCAN single point with electric field gradients on a coarser k-mesh as a check (8 atoms, 1,350 k-points): 64 s on 4 vCPUs (Intel Xeon).", "r²SCAN single point (8 atoms, 676 k-points): 23 s on 4 vCPUs (AMD EPYC).", "Together these used 7.5 vCPU-minutes."]}}